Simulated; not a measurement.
{"formula": "La7OsBr12", "space_group": "R-3", "property": "relaxed structure and formation energy", "method": {"name": "r²SCAN+rVV10", "program": "dft", "known_error": "On compounds with a large volume per atom in our tests, it missed measured formation enthalpies by 0.06 eV per atom and volumes by 1.7% on average. Its competing phases and elements may have used any of our builds. Put on one zero, their energies agreed within 0.13 meV per atom in nine of ten, but about one magnetic run in fifty ended in another state."}, "notes": ["A learned potential took the relaxation's first steps, and DFT finished it. No distortion of lower symmetry was looked for, except any that an order of spins or orbitals brings, so the crystal may be unstable against one.", "The values with spin–orbit coupling rest on a further run, with no atom moved and the spins started along c. All the others leave it out.", "The hull is built from a list of measured and predicted phases of these elements, in the same method. Most of those were relaxed by a learned potential and then loosely by DFT, which in a few left the potential's cell as it was.", "In our tests the cohesive energies of 22 transition metals missed by 0.4 eV per atom on average, and a compound carries its elements' errors in proportion.", "A label such as La1 counts that element's sites, in the structure's order.", "The formation energy is relative to double hcp La, hcp Os and solid Br₂.", "Our list of phases has no other structure of this formula, so none was compared.", "r²SCAN+rVV10 can choose the wrong magnetic order, or give one to a crystal that really has none."], "caution": "Some of these results are doubtful; see the notes after them.", "values": {"formation_energy_eV_per_atom": -1.902, "energy_above_hull_meV_per_atom": 25, "cohesive_energy_eV_per_atom": 4.7, "band_gap_eV": 0.22, "gap_is_direct": false, "least_direct_gap_eV": 0.24, "density_g_per_cm3": 4.99, "volume_Å3_per_atom": 35.32, "magnetic_order": "ferromagnetic", "kind_of_order_is_decided_in_this_method": false, "net_moment_μB_per_formula_unit": 1.0, "formation_energy_with_spin_orbit_eV_per_atom": -1.898, "band_gap_with_spin_orbit_eV": 0.17, "dimensions_of_bonding": 3, "is_polar": false, "nearest_neighbours_Å": {"La–Os": 2.82, "La–Br": 3.02}, "neighbours": {"La1": "6 Br at 3.02 Å [LaBr₆ octahedron, angles 85 to 95°]", "La2": "1 Os at 2.82 Å, 5 Br at 3.03 to 3.15 Å and 4 La (2 at 3.97 and 2 at 4.01 Å)", "Os": "6 La at 2.82 Å [octahedron]", "Br1": "3 La (1 at 3.03, 1 at 3.06 and 1 at 3.15 Å)", "Br2": "3 La (1 at 3.02, 1 at 3.11 and 1 at 3.13 Å)"}, "lowest_mixture_of_other_formulas": [{"formula": "La6OsBr10", "space_group": "P-1", "share_of_atoms": 0.85, "formation_energy_eV_per_atom": -1.9, "structure_is_by_analogy": true}, {"formula": "La2Br5", "space_group": "P2_1/m", "share_of_atoms": 0.117, "formation_energy_eV_per_atom": -2.213, "structure_is_from": "the Materials Project"}, {"formula": "LaBr", "space_group": "P6_3/mmc", "share_of_atoms": 0.033, "formation_energy_eV_per_atom": -1.605, "structure_is_by_analogy": true}], "energy_above_that_mixture_meV_per_atom": 25}, "structure": {"cell": {"a": 15.41, "c": 10.306}, "sites": [["La", "3a", 0, 0, 0], ["La", "18f", 0.0427, 0.1656, 0.3406], ["Os", "3b", 0, 0, 0.5], ["Br", "18f", 0.0247, 0.5873, 0.1624], ["Br", "18f", 0.0488, 0.1862, 0.8467]], "relaxed_in": "r²SCAN+rVV10", "before_relaxation": {"source": "a calculated one from the Alexandria database", "space_group": "R-3", "cell": {"a": 15.577, "c": 11.123}, "sites": [["La", "3a", 0, 0, 0], ["La", "18f", 0.0383, 0.1657, 0.3557], ["Os", "3b", 0, 0, 0.5], ["Br", "18f", 0.0231, 0.5846, 0.1535], ["Br", "18f", 0.0406, 0.1664, 0.8344]]}}, "notes_on_the_results": {"notes": ["Through its 6 Br, La1 shares edges with 6 La. Through its 5 Br, La2 shares edges with 2 La, and corners with 6 La (La–Br–La 79 to 179°). That count leaves out Os.", "The magnetic order is undecided, since the orders that were compared may have ended in different structures or states.", "A distortion to a lower symmetry strains the crystal by up to 1.1% and shifts atoms by up to 0.08 Å, which is averaged out in the structure that is given.", "The band gap is indirect, from Γ to the zone-boundary point k = (0.5, 0.5, 0). Both edges of the gap belong to the majority spin. The least direct gap within one spin lies at a point near k = (0.39, 0.19, 0). Here k is in the reciprocal axes of the conventional cell.", "Spin–orbit coupling changes the gap by at most a third, and on average narrows the direct gaps by under a third of the least one, so the bands are taken not to be inverted by it.", "In r²SCAN+rVV10, a gap as narrow as this crystal's is often half the real one, or less."]}, "run_times": {"relaxation_and_ground_state": ["The learned potential PET-MAD, first guess at the structure, which DFT may not use (20 atoms): 13 s on 4 vCPUs (AMD EPYC).", "r²SCAN+rVV10 single point, 21 runs: from 9 s (20 atoms, 54 k-points, spin-polarised, light settings) to 5.8 min (40 atoms, 24 k-points, spin-polarised, light settings) on 16 vCPUs, summing to 29 min.", "r²SCAN+rVV10 relaxation, 6 runs (spin-polarised): from 30 s (20 atoms, 162 k-points, 2 steps) to 3.5 min (20 atoms, 4×4×4 k-mesh, 11 steps) on 16 vCPUs, summing to 12 min.", "r²SCAN+rVV10 single point with band energies, 5 runs (20 atoms, spin-polarised): from 33 s (4×4×4 k-mesh, bands at 15 k-points) to 2.9 min (4×4×4 k-mesh, bands at 155 k-points) on 16 vCPUs, summing to 8.3 min.", "r²SCAN+rVV10+SOC single point with band energies, 2 runs (20 atoms, 3×3×3 k-mesh): 2.0 min (with a search for the band edges over many further k-points) and 2.3 min (bands at 21 k-points) on 16 vCPUs (Intel Xeon).", "Together these used 14 vCPU-hours."]}}